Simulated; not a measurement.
{"formula": "SnSe2", "space_group": "Ibam", "property": "relaxed structure and formation energy", "method": {"name": "r²SCAN+rVV10", "program": "dft", "known_error": "On crystals of molecules or chains in our tests, it missed measured formation enthalpies by 0.07 eV per atom and volumes by 3% on average. Its competing phases and elements may have used any of our builds. Put on one zero, their energies agreed within 0.13 meV per atom in nine of ten, but about one magnetic run in fifty ended in another state."}, "notes": ["The values with spin–orbit coupling rest on a further run, with no atom moved. All the others leave it out.", "The hull is built from a list of measured and predicted phases of these elements, in the same method. Most of those were relaxed by a learned potential and then loosely by DFT, which in a few left the potential's cell as it was.", "The formation energy is relative to grey Sn and trigonal Se.", "The gap in r²SCAN+rVV10 is typically 20 to 30% too narrow, by our tests."], "caution": "Some of these results are doubtful; see the notes after them.", "structure": {"cell": {"a": 6.401, "b": 9.19, "c": 6.651}, "sites": [["Sn", "4a", 0, 0, 0.25], ["Se", "8j", 0.2286, 0.1383, 0]], "relaxed_in": "r²SCAN+rVV10", "before_relaxation": {"source": "a guess, made by putting other elements into a known structure and scaling its cell", "space_group": "Ibam", "cell": {"a": 6.605, "b": 10.648, "c": 6.443}, "sites": [["Sn", "4a", 0, 0, 0.25], ["Se", "8j", 0.2116, 0.1234, 0]]}}, "values": {"formation_energy_eV_per_atom": -0.33, "energy_above_hull_meV_per_atom": 113, "cohesive_energy_eV_per_atom": 3.29, "band_gap_eV": 1.54, "gap_is_direct": false, "least_direct_gap_eV": 1.78, "density_g_per_cm3": 4.7, "volume_Å3_per_atom": 32.6, "magnetic_order": "none", "formation_energy_with_spin_orbit_eV_per_atom": -0.327, "band_gap_with_spin_orbit_eV": 1.45, "least_direct_gap_with_spin_orbit_eV": 1.79, "dimensions_of_bonding": 1, "is_polar": false, "nearest_neighbours_Å": {"Sn–Se": 2.55}, "neighbours": {"Sn": "4 Se at 2.55 Å [SnSe₄ tetrahedron, angles 99 to 120°]", "Se": "2 Sn at 2.55 Å (81° apart)"}, "shortest_distances_of_other_pairs_Å": {"Sn–Sn": 3.33}, "lowest_mixture_of_other_formulas": [{"formula": "Sn2Se3", "space_group": "Pnma", "share_of_atoms": 0.833, "formation_energy_eV_per_atom": -0.452, "structure_is_by_analogy": true}, {"formula": "Se", "share_of_atoms": 0.167}], "energy_above_that_mixture_meV_per_atom": 46}, "measured": ["Measured on SnSe2 (P-3m1): band gap 1.0 eV (n-type).", "Measured on SnSe2 (CdI2 type, P-3m1): band gap 1.03 eV (single crystal, 77 K, indirect, forbidden transitions, phonon energy ignored, optical absorption edge).", "Measured on SnSe2 (1T layered hexagonal (trigonal), P-3m1): band gap 1.0 eV (optical absorption).", "Measured on SnSe2 (P-3m1): cohesive energy 3.03 eV per atom (heats of formation).", "Measured on SnSe2 (trigonal, P-3m1): density 6.01 g/cm³.", "Measured on SnSe2 (P-3m1): formation enthalpy -124.7 kJ/mol (298 K).", "Measured on SnSe2 (P-3m1): formation enthalpy -120 kJ/mol (298 K, thermochemical tables).", "Measured on SnSe2 (CdI2 type, P-3m1): smallest direct gap 1.62 eV (single crystal, 300 K, forbidden direct transitions, optical absorption edge).", "Measured on SnSe2 (CdI2 type (C6), P-3m1): smallest direct gap 1.62 eV (direct transition, optical absorption).", "Measured on SnSe2 (P-3m1): volume 25.73 Å³/atom (diffraction)."], "notes_on_the_results": {"notes": ["DFT reaches this structure both by itself and after a learned potential has taken the relaxation's first steps. No distortion of lower symmetry was looked for, except any that an order of spins or orbitals brings, so the crystal may be unstable against one.", "In a separate calculation of its elastic constants at 0 K, a strain lowered the structure's energy, so it came out mechanically unstable. These values are for it undistorted.", "Through its 4 Se, Sn shares edges with 2 Sn.", "The strongest bonds, judged by their lengths, form chains, and the shortest contact between those is Se–Se at 3.80 Å.", "The crystal lies 113 meV per atom above another structure of this formula, a measured one (COD 1548807) in space group P-3m1. That structure has a formation energy of −0.443 eV per atom and 26.4 Å³ per atom, and is listed with 3 atoms in its primitive cell. On its own mesh of k-points, that structure's gap is 0.9 eV in r²SCAN+rVV10 (a full calculation, which looks between those k-points, may find it up to 1 eV narrower, or closed).", "No moments survive from a start with parallel spins.", "The band gap is indirect, from Γ to the zone-boundary point k = (0, 1, 0). The least direct gap lies at the zone-boundary point k = (0, 1, 0). Here k is in the reciprocal axes of the conventional cell."]}, "run_times": {"relaxation_and_ground_state": ["The learned potential PET-MAD, first guess at the structure, which DFT may not use (6 atoms): 10 s on 4 vCPUs (Intel Xeon).", "r²SCAN+rVV10 single point, 3 runs (6 atoms): from 5 s (3×3×3 k-mesh) to 10 s (48 k-points, spin-polarised) on 4 vCPUs (AMD EPYC), summing to 24 s.", "r²SCAN+rVV10 relaxation, 4 runs (6 atoms): from 8 s (48 k-points, 2 steps) to 18 s (48 k-points, 10 steps) on 4 vCPUs (AMD EPYC), summing to 46 s.", "r²SCAN+rVV10 relaxation (6 atoms, 192 k-points, 6 steps): 12 s on 16 vCPUs (AMD EPYC).", "r²SCAN+rVV10 single point with band energies, 2 runs (6 atoms, 48 k-points): 7 s (bands at 8 k-points) and 16 s (bands at 76 k-points) on 4 vCPUs (AMD EPYC).", "r²SCAN+rVV10+SOC single point with band energies (6 atoms, 3×3×3 k-mesh, bands at 10 k-points): 16 s on 4 vCPUs (AMD EPYC).", "Together these used 11 vCPU-minutes."]}}